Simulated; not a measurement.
{"formula": "GdYH2Br4", "space_group": "P-6m2", "property": "band gap", "method": {"name": "HSE06, without phonons or spin–orbit coupling", "program": "dft", "known_error": "In our tests on ten ionic halides to which it gave 4 to 6 eV, HSE06 was 1.1 to 2.6 eV narrower than the measured band gap."}, "notes": ["Whether the gap is direct is judged in the zone of the magnetic cell, which is 4 times as large as the crystal's primitive cell and folds its bands.", "HSE06 with spin–orbit coupling isn't set up here for magnets.", "The remaining notes are on the crystal's structure and ground state.", "r²SCAN+rVV10 can choose the wrong magnetic order, or give one to a crystal that really has none."], "values": {"band_gap_eV": 4.6, "gap_type": "direct", "least_direct_gap_eV": 4.6, "band_gap_with_spin_orbit_eV": null}, "structure": {"cell": {"a": 3.839, "c": 13.985}, "sites": [["Gd", "1a", 0, 0, 0], ["Y", "1b", 0, 0, 0.5], ["H", "1c", "1/3", "2/3", 0], ["H", "1f", "2/3", "1/3", 0.5], ["Br", "2h", "1/3", "2/3", 0.364], ["Br", "2i", "2/3", "1/3", 0.1378]], "relaxed_in": "r²SCAN+rVV10", "starting_structure": "a calculated one from the Open Quantum Materials Database"}, "ground_state": {"method": "r²SCAN+rVV10", "program": "dft", "energy_above_hull_meV_per_atom": 0, "band_gap_eV": 3.29, "magnetic_order": "antiferromagnetic"}, "run_times": {"this_property": ["HSE06 single point with band energies (32 atoms, 9 k-points, bands at 6 k-points, spin-polarised): 2.2 min on 16 vCPUs (AMD EPYC)."]}}